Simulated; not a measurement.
{"formula": "ScRu1.5Mn0.5", "space_group": "P6_3/mmc", "property": "random alloy", "of": {"alloy": "Sc(Ru1-xMnx)2", "x": 0.25}, "method": {"name": "r²SCAN on a special quasirandom cell of 48 atoms, at 0 K and without the entropy of mixing", "program": "The DFT code, and icet 4.0 for the arrangement", "known_error": "We have no test on such alloys, and in our tests on eight alloys of two metals, the mixing energy missed the measured or fitted one by 17 meV per atom on average, and by 48 in Cu–Au."}, "notes": ["In our tests on metals, r²SCAN made strong magnets' moments 14% too large on average, and gave moments to many that have no magnetic order, which can also shift a mixing energy.", "Spin–orbit coupling is left out, though it is strong on Ru, and can change or remove the moments, and with them the order and any gap.", "Mn is spread evenly over 2 kinds of site, though real atoms may prefer one."], "caution": "Some of these results are doubtful; see the notes after them.", "values": {"mixing_energy_meV_per_atom": -69.0, "interaction_parameter_eV_per_shared_site": -0.552, "formation_energy_eV_per_atom": -0.405, "net_spin_moment_μB_per_atom": null, "mean_sizes_of_spin_moments_in_atomic_spheres_μB": {"Sc": 0.07, "Ru": 0.13, "Mn": 3.27}, "density_g_per_cm3": 7.69, "volume_Å3_per_atom": 16.12, "volume_above_vegards_law_percent": -1.0}, "structure": {"cell": {"a": 5.134, "c": 8.473}, "sites": [["Sc", "4f", "1/3", "2/3", 0.0656], [{"Ru": 0.75, "Mn": 0.25}, "2a", 0, 0, 0], [{"Ru": 0.75, "Mn": 0.25}, "6h", 0.8286, 0.6572, 0.25]], "relaxed_in": "r²SCAN", "starting_structure": "one between the relaxed ScRu2 and ScMn2, both begun in the structure of ScRu2, which is a calculated one from the Materials Project"}, "ground_state": {"method": "r²SCAN", "program": "dft", "energy_above_hull_meV_per_atom": 12}, "notes_on_the_results": {"notes": ["Those differ slightly, which adds to the error of any difference between the runs, and can by itself fail a check.", "Among measured and predicted phases the hull is of ScRu (Pm-3m), ScRu2 (P6_3/mmc) and Mn3Ru (P4/mmm), and lies 81 meV per atom below the end members in this structure, from which the mixing energy is taken.", "The mixing energy takes the end members on the cell's own k-points, and would be −69.2 meV per atom with them on their usual meshes. In our tests on small cells of metals, the k-points left errors of up to 4 meV per atom in the mixing energy.", "The cell's spins were started in the ferrimagnetic order that was found for ScMn2. No other start was tried, so a lower state may exist, and a real alloy's spins may be disordered. The mixing energy is taken from each end member's own lowest state, which for ScRu2 has no moments.", "The cell's net moment of 0.17 μB per atom doesn't count as a value, since it depends on how this one arrangement shares the atoms between the two directions of spin.", "The structure is the supercell's average, in ScRu2's symmetry, and the atoms lie up to 0.09 Å from its sites. A learned potential took the relaxation's first steps, and DFT finished it.", "The formation energy is relative to hcp Sc (ferromagnetic in r²SCAN, unlike the real metal; the moments lower that metal by about 40 meV per Sc atom), hcp Ru and antiferromagnetic δ-Mn (lower in r²SCAN than its usual form)."]}, "run_times": {"this_property": ["r²SCAN single point, 15 runs (12 atoms): from 9 s (196 k-points, light settings) to 67 s (196 k-points, spin-polarised, light settings) on 4 vCPUs (AMD EPYC), summing to 6.7 min.", "r²SCAN single point, 4 runs (spin-polarised, light settings): from 19 s (12 atoms, 196 k-points) to 24 s (24 atoms, 96 k-points) on 16 vCPUs (AMD EPYC), summing to 89 s.", "r²SCAN relaxation, 3 runs (12 atoms): from 11 s (600 k-points, 4 steps) to 16 s (320 k-points, spin-polarised, 6 steps) on 16 vCPUs (AMD EPYC), summing to 42 s.", "r²SCAN single point with band energies (12 atoms, 320 k-points, bands at 125 k-points): 8 s on 16 vCPUs (AMD EPYC).", "The learned potential PET-OMat, first guess at the structure, which DFT may not use (12 atoms): 11 s on 4 vCPUs (AMD EPYC).", "r²SCAN single point (12 atoms, 75 k-points, spin-polarised): 3.2 min on 4 vCPUs (AMD EPYC).", "r²SCAN relaxation, 9 runs (spin-polarised): from 15 s (12 atoms, 245 k-points, 5 steps) to 8.6 min (48 atoms, 4×4×4 k-mesh, 8 steps) on 16 vCPUs (AMD EPYC), summing to 13 min.", "r²SCAN single point, 8 runs (12 atoms): from 18 s to 32 s (both of those: 245 k-points, spin-polarised, light settings) on 4 vCPUs (AMD EPYC), summing to 3.2 min.", "r²SCAN single point, 25 runs (spin-polarised): from 8 s (12 atoms, 486 k-points) to 7.2 min (48 atoms, 5×5×5 k-mesh) on 16 vCPUs (AMD EPYC), summing to 15 min.", "r²SCAN single point with band energies (12 atoms, 500 k-points, bands at 193 k-points, spin-polarised): 46 s on 16 vCPUs (AMD EPYC).", "The learned potential PET-OMat, relaxations of the shaken end members, with the choice of their supercell (48 atoms): 25 s on 4 vCPUs (AMD EPYC).", "icet and the learned potential PET-OMat, search for a special quasirandom structure, and its relaxation to start DFT from (48 atoms): 36 s on 4 vCPUs (AMD EPYC).", "Together these used 9.2 vCPU-hours.", "Its runs, timed or not, include those on its pure end members."]}}